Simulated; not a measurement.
{"formula": "Y4SiSe2S", "space_group": "P2/m", "property": "optical response and colour of a metal", "method": {"name": "r²SCAN", "program": "dft", "known_error": "In our tests on 21 metals, its reflectance near 633 nm missed the measured one by 4 percentage points in the median, but by 19 to 28 in copper, TiN and AuAl₂, and in an earlier test by 38 in VN."}, "notes": ["The spectrum is that of independent particles, without local fields or spin–orbit coupling. The free electrons' damping isn't calculated, but taken as 0.1 eV. The transitions between bands are smeared by 0.1 eV, and their lifetimes, which would smooth peaks and dips, are left out.", "A reflectance is a flat surface's at normal incidence, and the colour is that of its mirror reflection in daylight. They and ε are means over polarisations. The film is free-standing and has that mean ε, and the sunlight is AM1.5G. The sphere is far smaller than the wavelength, and a value for a range is a mean over photon energy. The dip is the lowest clear local minimum from 390 to 750 nm, and its place is only rough.", "The lowest plasmon is taken as the first energy at which ε₁ rises through zero with an ε₂ under 2, or under 5 if that zero is sharp. The strongest peak of energy loss can lie far higher. Over 8 eV ε₁ often grazes zero, so the plasmon can be many eV wide, and another zero could have counted. Its energy hasn't been tested against measurement."], "structure": {"cell": {"a": 6.992, "b": 4.046, "c": 7.092, "beta": 109.23}, "sites": [["Y", "2m", 0.2522, 0, 0.7681], ["Y", "2n", 0.2417, 0.5, 0.2337], ["Si", "1a", 0, 0, 0], ["Se", "1f", 0, 0.5, 0.5], ["Se", "1g", 0.5, 0, 0.5], ["S", "1e", 0.5, 0.5, 0]], "relaxed_in": "r²SCAN", "starting_structure": "a calculated one from the Alexandria database"}, "values": {"unscreened_plasma_energy_of_free_electrons_eV": 4.13, "least_unscreened_plasma_energy_over_polarisations_eV": 3.67, "polarisation_of_plasmon_and_onset": "in the direction in which the crystal conducts best", "lowest_plasmon_eV": 16.85, "interband_onset_eV": null, "reflectance_percent": {"450 nm": 26, "550 nm": 29, "633 nm": 27, "650 nm": 26}, "permittivity_at_633_nm": {"ε1": 3.7, "ε2": 5.8}, "dip_in_reflectance": {"wavelength_nm": 700, "reflectance_percent": 23}, "interband_ε2": {"0.5 eV": 14, "0.75 eV": 9.4, "1 eV": 6.3, "1.25 eV": 4.6, "1.5 eV": 4.0, "2 eV": 5.9, "3 eV": 6.1, "5 eV": 6.1}, "colour_CIELAB": {"L*": 60, "a*": -3, "b*": 4, "C*": 5}, "sunlight_absorbed_by_an_opaque_piece_percent": 57, "daylight_through_a_10_nm_film_percent": 54, "width_of_hyperbolic_range_eV": 0.0, "absorption_of_a_small_sphere_in_water_um2_per_um3": {"400 to 700 nm": 19, "700 to 1350 nm": 18}, "mean_interband_ε2_from_800_to_2500_nm": 7.0}, "ground_state": {"method": "r²SCAN", "program": "dft", "energy_above_hull_meV_per_atom": 6, "magnetic_order": "none"}, "notes_on_the_results": {"notes": ["The free electrons' plasma energy is 4.13 eV (4.5 at 9° from a, 4.2 along b and 3.7 nearly perpendicular to the ab plane). The plasmon is given for light polarised in the direction in which the crystal conducts best. That polarisation's ε₁ first rises through zero at 1.61 eV, but with an ε₂ of 3.0 that is too damped to count as a plasmon. With such a loss a zero counts only if its width is under a fifth of its energy, and this one's width is 0.42 eV. The lowest zero that is sharp, or has little loss, is the plasmon at 16.85 eV.", "Up to 8 eV, the mean ε₂ of the transitions between bands has local peaks of 6.5 at 2.2 eV and 8.3 at 5.7 eV. For light polarised in the direction in which the crystal conducts best, the ε₂ of the transitions between bands is already over 1 at 0.3 eV, the lowest energy that is looked at, so no onset is given. A clear window, in which it stays under 1 just above the plasmon, is looked for only where the plasmon lies under 5 eV.", "At 633 nm, depending on the polarisation, the reflectance runs from 23 to 31%, a contrast of 8 points.", "Between 0.5 and 5 eV, a small sphere of it in water absorbs with its most prominent peak at 1.43 eV, where its cross-section for each volume is 35 μm² per μm³ and ε is −3.2 + 2.7i for the polarisation that absorbs most. The sphere's plasmon needs ε₁ near −3.5 and a small ε₂.", "From 6.85 eV to 7.89 eV, ε₁ is negative for one polarisation and positive for another, and that is the widest of several such stretches. But to count as hyperbolic it has to be larger in size than ε₂ in both, and no such range is 0.05 eV wide. Within that stretch it comes nearest at 7.53 eV, where ε is −0.44 + 6.2i at 31° from c and 0.42 + 5.9i at 12° from a."]}, "run_times": {"this_property": ["r²SCAN single point with independent-particle optics (8 atoms, 320 k-points, 160-point k-mesh for the optics, 118 bands, k·p interpolation between the k-points): 1.9 min on 4 vCPUs (AMD EPYC)."]}}